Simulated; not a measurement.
{"material": "amorphous SiO₂/largely crystalline HfO₂ with an oxide layer of 50% Al and 50% Ta", "family": "dipole layers between amorphous silica and largely crystalline hafnia", "design": {"dopant": "Ta", "codopant": "Al", "share": 50}, "added_cations_1e14_per_cm2": {"Al": 3.63, "Ta": 3.63}, "method": "Learned potentials made this structure. NEP89 quenched the two films, and PET-MAD relaxed them, and then, with every mass set to 25 u, melted the middle of the stack at 5000 K, held it at 3200 K for 4.5 ps, cooled it to 1400 K in 9 ps and then to 100 K, and relaxed it. r²SCAN at 500 eV (PAW, Γ point, dipole correction) then relaxed it for up to 12 steps, towards 0.12 eV/Å. Atoms tagged 0 stayed where the potentials put them, and those tagged 2 moved as one body. The undoped stacks' and crystalline oxides' values were calculated beforehand in the DFT code, with the same PAW files. A threshold shift is the vacuum step of a blank, which is the same stack with a layer of HfO₂, less this stack's.", "check_against_measurements": "This method missed its check: for six elements, differences between mean shifts were 0.32 V off, where 0.25 was allowed and predicting no change gives 0.44. That supports a large change's direction, and not its size. The other quantities are unchecked. Measured with Al alone, in other stacks: +40 mV for each 10¹⁴/cm² (Suarez-Segovia et al., IEEE Electron Device Letters), and +0.12 V for 0.56 nm of its oxide (Zheng et al., IEEE Transactions on Electron Devices, 2022).", "limits": "There is no silicon channel, gate metal or fixed charge, and the layer was put at the interface by hand. The potentials have no explicit long-range electrostatics. PET-MAD's energies favour large dipoles more than r²SCAN's do, so it probably exaggerates differences between layers. The slab's free faces can set its gap. The melt's height is fixed by an assumed volume for each oxide, which the added thickness mostly repeats.", "note": "This is one small glass. Its step scatters from glass to glass by 0.6 to 1.2 V, depending on the layer, so only the mean of many is a prediction. A state's shares are as the DFT code divides it among the atoms, and another division would give other shares.", "zero_of_the_shifts": "The blank only adds HfO₂ to HfO₂, which should shift nothing, yet its vacuum step lies 0.26 ± 0.05 V from that of the stack with no layer, for an unknown cause. So the zero of these shifts is unsure by about that much, and those from the blank were mostly more negative than the measured ones.", "threshold_shift_of_all_cells_V": {"mean": 0.101, "standard_error": 0.066, "cells": 125, "mean_from_the_stack_with_no_layer": 0.368}, "r2SCAN": {"vacuum_step_hafnia_less_silica_eV": -2.569, "slab_gap_eV": 3.936, "highest_filled_state_shares": {"Si": 0.04, "O": 0.96, "Hf": 0.0, "Al": 0.01, "Ta": 0.0}, "lowest_empty_state_shares": {"Si": 0.01, "O": 0.37, "Hf": 0.2, "Al": 0.0, "Ta": 0.42}, "threshold_shift_V": 0.875, "largest_force_left_eV_per_angstrom": 0.366, "dopants": {"Al": {"effective_coordination_number": 4.36, "oxygen_bond_angstrom": 1.8, "share_of_its_oxygens_on_Si": 0.57, "share_of_its_oxygens_on_Hf": 0.21}, "Ta": {"effective_coordination_number": 4.85, "oxygen_bond_angstrom": 1.931, "share_of_its_oxygens_on_Si": 0.28, "share_of_its_oxygens_on_Hf": 0.5}}, "Si_O_Si_bridges": 43, "oxygens_on_one_Si": 12, "O_O_bonds": 0}, "structure_from_the_learned_potentials": {"cell_angstrom": [10.5, 10.5, 29.0], "elements": "Si O O O O O Si O O O O O Si Si O Si O O O Si O O O Si O Si Si Si O O Si Si O Si Si Si O O O Si Si O Si O O Si O O O O O Si O Si O O O O Si O Si O Si O O O O O O O O O O O O O O O Hf Hf O O O O O Hf Hf Hf Hf O O O O O O O Hf O Hf Hf O Hf O Hf Hf O O O O O Hf O O O O O O Hf O O O Hf O O Hf Hf O Hf O O Hf O Hf Hf O Hf O O O O O O Hf Hf O O Al Ta Ta Al Ta O O Al Ta O O O O O O O Al O O O O O", "tags": "110111110011111110000100100001110110001000001000001010101010001011100111111222121221212111212211212222212221112112122112121111122212212211122211111111111111111111111111", "positions_angstrom": [[0.798, 2.066, 11.43], [1.795, 5.524, 13.277], [5.498, 1.942, 7.712], [3.865, 7.519, 9.885], [8.734, 4.085, 13.5], [3.99, 9.736, 10.839], [2.531, 6.818, 9.369], [2.532, 3.395, 14.444], [8.62, 5.064, 6.612], [3.021, 6.167, 7.918], [4.801, 1.306, 12.172], [10.423, 1.834, 10.075], [5.038, 8.526, 10.485], [8.939, 2.48, 13.454], [3.754, 4.562, 11.696], [4.716, 7.467, 14.323], [6.363, 4.863, 11.688], [2.45, 4.68, 5.709], [6.457, 4.384, 7.941], [3.416, 8.642, 6.173], [3.221, 0.674, 7.352], [7.724, 5.898, 9.418], [1.993, 8.897, 6.969], [6.089, 3.212, 6.89], [6.857, 1.622, 17.003], [8.752, 9.887, 7.234], [2.376, 6.126, 6.404], [6.188, 8.374, 7.724], [5.011, 3.895, 5.886], [5.012, 3.411, 13.61], [2.183, 4.906, 11.775], [3.68, 0.793, 11.141], [9.232, 0.253, 5.935], [7.122, 6.126, 10.938], [1.851, 4.814, 14.758], [0.744, 7.982, 7.496], [3.233, 3.182, 7.705], [9.786, 8.64, 7.407], [1.182, 7.685, 9.021], [7.53, 5.58, 7.728], [8.826, 3.444, 6.513], [0.48, 1.343, 7.552], [0.002, 1.269, 5.993], [3.533, 9.895, 5.143], [1.915, 5.912, 10.561], [3.462, 3.5, 6.105], [7.404, 2.807, 6.042], [4.726, 8.61, 7.106], [8.807, 0.345, 8.554], [3.287, 2.171, 5.199], [6.303, 7.95, 14.147], [3.953, 1.818, 8.254], [10.304, 1.956, 12.701], [2.821, 0.724, 5.746], [3.877, 1.668, 9.801], [9.991, 2.781, 5.586], [7.689, 1.717, 12.848], [9.069, 2.975, 8.055], [5.045, 4.73, 12.643], [6.768, 6.92, 7.306], [9.789, 1.638, 8.612], [0.836, 6.633, 6.565], [3.838, 2.484, 14.278], [7.237, 9.408, 7.06], [5.907, 7.319, 11.286], [2.08, 1.035, 11.476], [1.342, 3.584, 11.45], [3.229, 7.18, 5.492], [1.272, 0.677, 5.232], [8.191, 6.864, 11.895], [4.746, 6.01, 13.624], [6.076, 8.797, 9.261], [1.134, 5.264, 19.92], [0.753, 4.073, 17.809], [9.095, 1.902, 20.293], [10.16, 5.281, 23.808], [2.103, 5.286, 23.847], [7.671, 3.538, 22.039], [2.555, 1.496, 18.183], [0.955, 0.031, 23.428], [6.268, 2.024, 19.778], [10.198, 3.53, 21.851], [2.104, 8.78, 23.847], [6.976, 10.125, 19.191], [4.905, 5.292, 23.789], [0.27, 10.308, 19.78], [3.536, 8.785, 22.313], [10.405, 3.566, 19.697], [2.39, 5.321, 18.18], [4.388, 8.776, 20.054], [4.906, 1.792, 23.791], [1.196, 8.671, 20.3], [10.197, 7.032, 21.851], [4.946, 7.037, 21.831], [3.504, 10.042, 15.971], [8.361, 5.123, 16.304], [8.788, 5.288, 22.335], [3.856, 6.873, 18.164], [8.788, 1.788, 22.335], [0.956, 7.033, 23.43], [7.673, 7.04, 22.04], [6.196, 0.04, 23.423], [4.905, 8.79, 23.787], [2.768, 8.382, 17.174], [0.957, 3.532, 23.43], [2.417, 0.032, 22.029], [4.945, 3.536, 21.834], [1.215, 1.744, 16.622], [9.291, 7.102, 18.135], [8.988, 5.134, 19.957], [6.198, 3.539, 23.422], [1.943, 10.069, 18.298], [9.394, 0.051, 18.243], [7.345, 5.29, 23.852], [3.717, 1.683, 20.175], [2.42, 3.536, 22.032], [10.16, 8.789, 23.807], [8.177, 8.828, 18.104], [6.83, 7.291, 18.634], [2.107, 1.782, 23.847], [4.458, 0.577, 17.993], [6.198, 7.04, 23.419], [3.844, 5.28, 20.189], [2.409, 5.468, 16.1], [5.106, 6.892, 19.644], [7.951, 5.565, 18.204], [6.527, 9.389, 16.685], [3.537, 1.785, 22.315], [7.348, 1.792, 23.857], [7.669, 0.042, 22.041], [4.863, 3.505, 19.701], [7.345, 8.791, 23.853], [3.536, 5.287, 22.315], [5.17, 0.135, 19.819], [2.417, 7.035, 22.028], [8.787, 8.791, 22.334], [9.152, 8.764, 20.098], [1.392, 7.154, 18.074], [3.446, 3.459, 18.239], [4.944, 0.038, 21.834], [10.165, 1.782, 23.804], [10.196, 0.029, 21.848], [0.136, 7.108, 19.736], [7.904, 1.442, 18.741], [9.082, 3.008, 17.991], [8.472, 9.059, 13.637], [7.245, 8.229, 12.491], [10.316, 2.913, 16.463], [5.509, 0.592, 16.304], [6.344, 0.652, 12.703], [2.553, 9.792, 14.318], [4.496, 2.085, 15.697], [3.058, 1.041, 13.904], [9.181, 5.191, 14.743], [10.107, 8.548, 14.616], [4.143, 7.572, 15.794], [6.178, 4.873, 19.013], [6.466, 9.64, 11.824], [1.076, 1.796, 19.536], [1.371, 8.651, 15.663], [0.793, 9.599, 13.498], [3.722, 8.569, 13.497], [7.265, 9.214, 15.044], [0.279, 4.357, 15.184], [6.233, 0.155, 14.506], [9.905, 6.763, 14.383], [9.275, 2.122, 15.088], [8.883, 8.952, 16.054]]}, "structure_after_r2SCAN": {"cell_angstrom": [10.5, 10.5, 29.0], "elements": "Si O O O O O Si O O O O O Si Si O Si O O O Si O O O Si O Si Si Si O O Si Si O Si Si Si O O O Si Si O Si O O Si O O O O O Si O Si O O O O Si O Si O Si O O O O O O O O O O O O O O O Hf Hf O O O O O Hf Hf Hf Hf O O O O O O O Hf O Hf Hf O Hf O Hf Hf O O O O O Hf O O O O O O Hf O O O Hf O O Hf Hf O Hf O O Hf O Hf Hf O Hf O O O O O O Hf Hf O O Al Ta Ta Al Ta O O Al Ta O O O O O O O Al O O O O O", "tags": "110111110011111110000100100001110110001000001000001010101010001011100111111222121221212111212211212222212221112112122112121111122212212211122211111111111111111111111111", "positions_angstrom": [[0.822, 1.907, 11.374], [2.077, 5.172, 13.208], [5.498, 1.942, 7.712], [3.917, 7.409, 9.979], [8.756, 3.622, 13.302], [4.063, 9.638, 10.739], [2.572, 6.776, 9.384], [2.778, 2.822, 13.94], [8.62, 5.064, 6.612], [3.021, 6.167, 7.918], [4.736, 1.042, 12.309], [10.393, 1.769, 10.072], [5.167, 8.384, 10.54], [8.969, 2.024, 13.306], [3.851, 4.147, 11.466], [4.82, 7.013, 14.07], [6.462, 4.485, 11.388], [2.45, 4.68, 5.709], [6.457, 4.384, 7.941], [3.416, 8.642, 6.173], [3.221, 0.674, 7.352], [7.906, 5.792, 9.334], [1.993, 8.897, 6.969], [6.089, 3.212, 6.89], [6.988, 1.094, 16.874], [8.752, 9.887, 7.234], [2.376, 6.126, 6.404], [6.188, 8.374, 7.724], [5.011, 3.895, 5.886], [5.259, 3.078, 13.412], [2.321, 4.658, 11.643], [3.663, 0.628, 11.042], [9.232, 0.253, 5.935], [7.23, 5.815, 10.815], [2.125, 4.176, 14.502], [0.744, 7.982, 7.496], [3.233, 3.182, 7.705], [9.786, 8.64, 7.407], [1.219, 7.649, 9.029], [7.53, 5.58, 7.728], [8.826, 3.444, 6.513], [0.48, 1.343, 7.552], [0.002, 1.269, 5.993], [3.533, 9.895, 5.143], [2.015, 5.767, 10.531], [3.462, 3.5, 6.105], [7.404, 2.807, 6.042], [4.726, 8.61, 7.106], [8.807, 0.345, 8.554], [3.287, 2.171, 5.199], [6.421, 7.464, 14.026], [3.953, 1.818, 8.254], [10.392, 1.579, 12.644], [2.821, 0.724, 5.746], [4.012, 1.623, 9.824], [9.991, 2.781, 5.586], [7.763, 1.24, 12.625], [9.069, 2.975, 8.055], [5.18, 4.318, 12.385], [6.768, 6.92, 7.306], [9.789, 1.638, 8.612], [0.836, 6.633, 6.565], [4.102, 1.897, 13.768], [7.237, 9.408, 7.06], [6.049, 6.999, 11.13], [2.102, 0.897, 11.34], [1.314, 3.432, 11.398], [3.229, 7.18, 5.492], [1.272, 0.677, 5.232], [8.282, 6.448, 11.858], [4.887, 5.6, 13.342], [6.123, 8.722, 9.27], [1.411, 4.588, 19.725], [0.884, 3.529, 17.594], [9.387, 1.163, 20.076], [10.472, 4.584, 23.594], [2.414, 4.59, 23.633], [7.982, 2.842, 21.825], [2.655, 0.878, 17.788], [1.266, -0.666, 23.214], [6.507, 1.316, 19.639], [10.509, 2.834, 21.637], [2.416, 8.083, 23.633], [7.162, 9.442, 19.001], [5.216, 4.596, 23.575], [0.474, 9.66, 19.544], [3.847, 8.088, 22.099], [10.67, 2.906, 19.496], [2.632, 4.64, 17.932], [4.593, 8.086, 19.835], [5.218, 1.095, 23.577], [1.407, 7.997, 20.023], [10.508, 6.336, 21.637], [5.257, 6.34, 21.616], [3.582, 9.544, 15.855], [8.85, 4.335, 16.129], [9.1, 4.592, 22.121], [4.059, 6.237, 17.914], [9.099, 1.092, 22.121], [1.267, 6.336, 23.216], [7.985, 6.344, 21.826], [6.507, -0.656, 23.209], [5.216, 8.093, 23.573], [2.866, 7.779, 16.989], [1.268, 2.835, 23.216], [2.728, -0.664, 21.815], [5.256, 2.839, 21.62], [1.218, 1.245, 16.378], [9.486, 6.413, 17.936], [9.246, 4.495, 19.798], [6.509, 2.843, 23.208], [2.1, 9.454, 18.087], [9.57, -0.625, 18.031], [7.656, 4.593, 23.638], [3.967, 1.025, 20.015], [2.731, 2.839, 21.818], [10.472, 8.092, 23.593], [8.355, 8.138, 17.928], [7.039, 6.557, 18.379], [2.418, 1.085, 23.633], [4.622, 0.065, 17.801], [6.509, 6.343, 23.205], [4.129, 4.588, 19.961], [2.724, 4.659, 15.896], [5.319, 6.206, 19.387], [8.228, 4.812, 18.025], [6.62, 8.858, 16.506], [3.848, 1.088, 22.101], [7.659, 1.095, 23.643], [7.981, -0.655, 21.827], [5.092, 2.791, 19.476], [7.656, 8.095, 23.639], [3.847, 4.591, 22.101], [5.341, -0.533, 19.59], [2.728, 6.339, 21.814], [9.099, 8.094, 22.12], [9.376, 8.083, 19.885], [1.578, 6.45, 17.809], [3.632, 2.762, 18.024], [5.255, -0.658, 21.62], [10.476, 1.085, 23.59], [10.507, -0.668, 21.634], [0.368, 6.413, 19.509], [8.107, 0.772, 18.561], [9.206, 2.454, 17.89], [8.569, 8.636, 13.469], [7.309, 7.808, 12.384], [10.34, 2.492, 16.254], [5.644, 0.084, 16.127], [6.396, 0.228, 12.649], [2.674, 9.195, 14.162], [4.718, 1.461, 15.225], [3.005, 0.418, 13.746], [9.45, 4.647, 14.482], [10.221, 8.012, 14.388], [4.091, 7.063, 15.484], [6.43, 4.13, 18.746], [6.334, 9.214, 11.764], [1.313, 1.168, 19.258], [1.412, 8.131, 15.53], [0.95, 8.939, 13.258], [3.952, 8.151, 13.205], [7.417, 8.692, 14.917], [0.527, 3.768, 14.86], [6.42, -0.373, 14.342], [10.054, 6.236, 14.124], [9.263, 1.652, 14.925], [8.976, 8.302, 15.881]]}, "run_times": ["melt and quench of 2 cells with the learned potential PET-MAD, 64 runs (168 atoms): 2,241 to 5,120 s each on 4 vCPUs (AMD EPYC, Intel Xeon).", "r²SCAN relaxation, 128 runs (168 atoms): 85 to 1,260 s each on 16 vCPUs (AMD EPYC, Intel Xeon).", "HSE06 single point, 3 runs (168 atoms): 426 to 1,190 s each on 16 vCPUs (AMD EPYC, Intel Xeon)."]}